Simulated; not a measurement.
{"formula": "Tl3CeY2Te6", "space_group": "C2/m", "property": "effective masses", "method": {"name": "r²SCAN+rVV10 without spin–orbit coupling or phonons, as the bare bands' conductivity masses, averaged over each edge's carriers at 300 K", "program": "The DFT code and BoltzTraP2 26.3.1"}, "notes": ["A carrier's mass is the harmonic mean over directions.", "The distance to the next band is the least at one k-point, among the states within 0.1 eV of the edge.", "Spin–orbit coupling on its heavy atoms can change the masses markedly.", "The moments are held in their order, which a real crystal may have lost at 300 K. Another order, even of nearly the same energy, can halve or double a heavy mass.", "Values are capped at 50 mₑ. A heavier mass is only rough, and the interpolation's noise can make it far too light.", "The remaining notes are on the crystal's structure and ground state.", "r²SCAN leaves the 4f electron of trivalent Ce at the Fermi level, which can make an insulator a metal. A partly filled 4f shell has several states in r²SCAN, and a calculation can end in one that is up to 0.1 eV per atom above the lowest.", "r²SCAN+rVV10 can choose the wrong magnetic order, or give one to a crystal that really has none."], "caution": "Some of these results are doubtful; see the notes after them.", "values": {"electron_mass_mₑ": 12, "electron_masses_by_direction_mₑ": {"along a": 7.6, "along b": 8.0, "normal to the ab plane": "over 50"}, "electron_density_of_states_mass_mₑ": 14, "effective_density_of_conduction_states_at_300_K_per_cm3": 1.3e+21, "distance_to_the_next_conduction_band_of_its_spin_eV": 0.0, "hole_mass_mₑ": 0.54, "hole_masses_by_direction_mₑ": {"normal to the ab plane": 0.41, "along a": 0.64, "along b": 0.64}, "hole_density_of_states_mass_mₑ": 0.42, "effective_density_of_valence_states_at_300_K_per_cm3": 6.7e+18, "distance_to_the_next_valence_band_of_its_spin_eV": 0.07}, "structure": {"cell": {"a": 7.75, "b": 13.418, "c": 8.473, "beta": 107.75}, "sites": [["Tl", "2a", 0, 0, 0], ["Tl", "4g", 0, 0.3362, 0], ["Ce", "2d", 0, 0.5, 0.5], ["Y", "4h", 0, 0.1671, 0.5], ["Te", "4i", 0.2296, 0, 0.7163], ["Te", "8j", 0.2443, 0.3289, 0.7193]], "relaxed_in": "r²SCAN+rVV10", "starting_structure": "a calculated one from the Alexandria database"}, "ground_state": {"method": "r²SCAN+rVV10", "program": "dft", "energy_above_hull_meV_per_atom": 2, "magnetic_order": "antiferromagnetic", "kind_of_order_is_decided_in_this_method": false}, "notes_on_the_results": {"notes": ["Electrons: 7.57 mₑ along a, 8.04 along b and 270 normal to the ab plane, with a harmonic mean of 11.5. Their density-of-states mass, with all bands and valleys, is 13.6 mₑ. At the edge's own wavevector, the next band of its spin lies 0.09 eV higher. Among the states within 0.1 eV of the edge, that vertical distance falls to zero.", "The conduction band may be cerium's 4f, which r²SCAN misplaces.", "The magnetic cell is twice as large as the crystal's primitive cell. That folds the bands, so the next band can be the same one, brought from another wavevector.", "The remaining notes are on the crystal's structure and ground state.", "The magnetic order is undecided, since the states that were compared may fill their orbitals differently.", "Beside the open 4f shell of trivalent Ce, the gap in r²SCAN+rVV10 usually opens at the 4f levels, and one of this size was typically a third of HSE06's in our tests."], "on_the_method": {"known_error": "We have no test on magnets or on bands as narrow as its electrons', whose masses depend strongly on the functional, and whose real carriers often hop as small polarons."}}, "run_times": {"this_property": ["r²SCAN+rVV10 single point with band energies, 7 runs (24 atoms, 50 k-points, spin-polarised): from 7.9 min (bands at 1 k-point) to 20 min (bands at 263 k-points) on 16 vCPUs (Intel Xeon), summing to 95 min.", "BoltzTraP2, band interpolation and Boltzmann transport (24 atoms, 20 bands, 699 irreducible k-points): 19 s on 4 vCPUs (Intel Xeon).", "Together these used 25 vCPU-hours."]}}